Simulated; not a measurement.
{"subject": "A step of wet etching: the Si–Si bond of Si(SiH₃)F₂–SiH₃, attacked in water by HCl, with 3 further water molecules", "context": "The cluster is a free molecule that stands for one site of silicon, with no lattice to hold it. The etchant is met in hydrochloric acid and the SC-2 clean. Clusters and etchants are crossed systematically, so this needn't be a workable etch, and one step's rate isn't a film's etch rate.", "cluster_smiles": "F[Si:1](F)([SiH3])[SiH3:2]", "etchant_smiles": "[ClH:3]", "numbered_atoms": "1 is the centre, 2 leaves it, and 3 or an atom like it attacks. Protons on N, O, S and halogens are free to move, so the names are of the starting forms.", "total_charge": 0, "method": {"search": "A learned potential (OrbMol-v2), with a correction for the solvent that we fitted to DFT, searched at random for the complexes, intermediates and saddles, with protons passing directly or by way of the other molecules. It kept only paths on which the named etchant breaks the named bond, though a water may bind the centre too, and which leave the cluster's other bonds whole. So an attack by another of the molecules, on another bond or on a capping group may be faster. Most of that search ran on a quicker network that we taught to copy the potential, which then refined the lowest. All structures are closed shells, so no path by way of radicals, or of the solid's own electrons and holes, was searched.", "structures_and_vibrations": "B3LYP-D4 in PySCF, in a C-PCM continuum of water with SMD's radii (but at least 2 Å for metals), then converged the lowest candidates, followed each saddle downhill to both its ends by relaxations in short steps, and gave the vibrations, by differences of its forces. Its basis is def2-SVP on H to F, and def2-TZVP on heavier atoms without the main groups' f functions, with diffuse functions on N, chalcogens and halogens. Every structure, vibration and energy here is from DFT or beyond. ", "energies": "Final energies are single points by PySCF, in the def2-TZVPD basis with density fitting, in SMD's continuum of water at 25 °C, with SMD18's radii for Br and I and at least 2 Å for each metal. Elements past Kr have def2's scalar-relativistic core potentials, and there is no other relativity, no spin–orbit coupling and no counterpoise correction. The second continuum is C-PCM, with 1.2 times the van der Waals radii (1.32 Å for H, and at least 2.4 Å for metals) and no surface tensions. The values in a vacuum are on the same structures. There most ions with two or more negative charges don't bind their last electrons, which only the basis holds in. CCSD(T) is a composite estimate of its basis limit in a vacuum, with ωB97M-V's solvation energy added: Hartree–Fock in quadruple zeta, MP2's correlation extrapolated from triple and quadruple zeta (both by PySCF), and Psi4's DLPNO-CCSD(T) less its local MP2 in triple zeta, with its normal cut-offs, but for a tight one on pairs and looser ones on triples. The bases are jun-cc-pV(n+d)Z for H, B to F and Al to Cl, cc-pwCVnZ for the d block, and aug-cc-pwCVnZ less its highest diffuse shell for the heavier p block, with core potentials from Cu on. The d block's outer cores and the heavier p block's d shells are correlated, and other cores are frozen. On 14 small reactions of ours, the local approximation was 0.014 eV (0.6% of their mean size) from canonical CCSD(T) on average, and at most 0.04 eV (3%), and bound every complex a little too weakly.", "charges_and_bond_orders": "Charges, Wiberg's bond orders (both in intrinsic atomic orbitals) and frontier levels are ωB97M-V's in SMD. Atoms are numbered by their lines in that point's own structure, and angles are in degrees.", "free_energies": "A free energy adds to each method's energy the zero-point and thermal terms of a rigid rotor and harmonic oscillator, with Grimme's free-rotor entropy for soft modes, at 1 mol/L. Each state is the lowest arrangement that was found for it, with no symmetry number or entropy of conformers, so values are for one bond. Changes of conformer and of hydrogen bonds, the moves of protons away from an intermediate's centre or within the reactants' and products' complexes, and a metal's uptake of water are all taken to be fast.", "barriers_and_rates": "The barrier is the largest rise in free energy along the path, from the separate reactants, their complex, or any intermediate that is reached before that rise's top. B3LYP-D4, with estimated thermal terms, judges which minima off the path are so reached. But where such a minimum seemed deep enough to raise the barrier, and its way in lay within about 30 kJ/mol of that top, ωB97M-V at 25 °C settles it for all methods. Every method's barrier is along the path that is lowest by ωB97M-V, which needn't be its own lowest. Rates are Eyring's, with no tunnelling or recrossing. The continuum is that of pure water at 25 °C at every temperature, which is a rough stand-in for a hot or concentrated bath, and its own entropy is counted in the energy. Bringing molecules together costs a gas's entropy here, so a barrier from the separate reactants probably grows too fast with temperature, by roughly 15 kJ/mol in 100 K, and these rates give no reliable activation energy."}, "known_errors": "These calculations missed their check against measurements, in every method. On 31 measured rates of molecules in water, ωB97M-V's barriers are 13 kJ/mol (17%) off on average, which is over a hundredfold in rate. It orders 49 of 53 clearly different pairs of molecules' rates rightly, but its differences are about as far off as the measured ones are large. Against 19 etch rates of Si, Ge and their compounds, each taken as one site's barrier, it's 27 kJ/mol (30%) off, and orders only 16 of 21 clear pairs rightly, so it doesn't predict selectivities. Its 22 activation energies are 30 kJ/mol (51%) too low on average. No molecule tested an oxidation, fluoride's attack on Si, or any bond of Si or Ge but Si–O, and nothing tested HfO₂, ZrO₂, a low-k film or any III–V compound but AlN. For Si–Si and Si–H bonds, ωB97M-V's barriers are 4 kJ/mol (5%) off on average against five etch rates of silicon, in baths with no oxidant. In our own tests, three new searches in place of the one, with an earlier and less thorough way of following them up, moved 102 barriers by 4 kJ/mol (6%) on average, 13 of them by over 10, and by at most 26. Converging and vibrating the structures again in a triple-zeta basis on every atom moved 21 smaller cases' barriers by 1.2 kJ/mol (1.4%) on average, and by at most 4. The forces leave out the grid's response. Adding it, on a finer grid, moved 34 structures' free energies by 0.3 kJ/mol on average (0.4% of a typical barrier), and by at most 3.", "separate_reactants": {"about": "The zero of every level is the cluster alone at 1 mol/L, and the etchant together with its waters at 1 mol/L, each in the continuum. That leaves out the coming together of Cl⁻ and H₃O⁺ from a dilute bath, whose free energy is +22 kJ/mol by ωB97M-V at 1 mol/L, from three waters round each.", "cluster": {"centre": "Si2", "centre's_charge": 1.17, "centre's_neighbours": [{"atoms": "Si2–Si5", "group": "SiH₃, which leaves", "length_ang": 2.356, "bond_order": 0.94, "charge": 0.35}, {"atoms": "Si2–F1", "group": "F", "length_ang": 1.63, "bond_order": 0.62, "charge": -0.58, "hydrogen_bonds_accepted": 0, "angle_from_the_leaving_atom": 108}, {"atoms": "Si2–F3", "group": "F", "length_ang": 1.63, "bond_order": 0.62, "charge": -0.58, "hydrogen_bonds_accepted": 0, "angle_from_the_leaving_atom": 108}, {"atoms": "Si2–Si4", "group": "SiH₃", "length_ang": 2.356, "bond_order": 0.94, "charge": 0.35, "angle_from_the_leaving_atom": 120}], "highest_filled_eV": -9.652, "lowest_empty_eV": 0.825}, "etchant_with_its_waters": {"molecules": "Cl⁻ + H₃O⁺ + 2 H₂O", "highest_filled_eV": -9.665}}, "mechanism": "associative: the centre takes a new group, and the bond breaks afterwards", "lowest_path_found": [{"point": "the reactants' complex", "molecules": "Si₃H₆F₂ + Cl⁻ + H₃O⁺ + 2 H₂O", "free_energy_at_25_C_kJ_per_mol": {"ωB97M-V": 11.8, "PBE0-D3(BJ)": 15.5, "r²SCAN-D4": 15.1, "LC-ωPBE-D3(BJ)": 12.9, "CCSD(T)": 16.6, "ωB97M-V in C-PCM": 22.4}, "energy_without_thermal_terms_by_ωB97M-V_kJ_per_mol": -43.8, "centre": "Si2", "centre's_charge": 1.13, "centre's_neighbours": [{"atoms": "Si2–Si5", "group": "SiH₃, which leaves", "length_ang": 2.353, "bond_order": 0.94, "charge": 0.35}, {"atoms": "Si2–F1", "group": "F", "length_ang": 1.632, "bond_order": 0.61, "charge": -0.59, "hydrogen_bonds_accepted": 0, "angle_from_the_leaving_atom": 111}, {"atoms": "Si2–F3", "group": "F", "length_ang": 1.647, "bond_order": 0.58, "charge": -0.6, "hydrogen_bonds_accepted": 0, "angle_from_the_leaving_atom": 105}, {"atoms": "Si2–Si4", "group": "SiH₃", "length_ang": 2.353, "bond_order": 0.94, "charge": 0.35, "angle_from_the_leaving_atom": 123}]}, {"point": "saddle 1", "what": "Between the two ends of its descents, Si2–Cl6 forms and H18 moves from O9 to O7.", "unstable_mode_per_cm": "296i", "that_mode_mostly_changes": ["O7–H18", "O9–H18"], "free_energy_at_25_C_kJ_per_mol": {"ωB97M-V": 17.6, "PBE0-D3(BJ)": 23.1, "r²SCAN-D4": 21.1, "LC-ωPBE-D3(BJ)": 19.3, "CCSD(T)": 24.2, "ωB97M-V in C-PCM": 25.6}, "energy_without_thermal_terms_by_ωB97M-V_kJ_per_mol": -29.5, "note": "By ωB97M-V, with the thermal terms, it lies under a neighbouring minimum, and so is no barrier from that side.", "centre": "Si2", "centre's_charge": 1.09, "centre's_neighbours": [{"atoms": "Si2–Si5", "group": "SiH₃, which leaves", "length_ang": 2.348, "bond_order": 0.94, "charge": 0.35}, {"atoms": "Si2–F1", "group": "F", "length_ang": 1.633, "bond_order": 0.61, "charge": -0.58, "hydrogen_bonds_accepted": 0, "angle_from_the_leaving_atom": 116}, {"atoms": "Si2–F3", "group": "F", "length_ang": 1.669, "bond_order": 0.55, "charge": -0.6, "hydrogen_bonds_accepted": 1, "angle_from_the_leaving_atom": 102}, {"atoms": "Si2–Si4", "group": "SiH₃", "length_ang": 2.346, "bond_order": 0.95, "charge": 0.37, "angle_from_the_leaving_atom": 121}, {"atoms": "Si2–Cl6", "group": "Cl", "length_ang": 2.91, "bond_order": 0.18, "charge": -0.69, "hydrogen_bonds_accepted": 1, "angle_from_the_leaving_atom": 76}], "other_changing_bonds": [{"atoms": "O7–H18", "length_ang": 1.254, "bond_order": 0.38}, {"atoms": "O9–H18", "length_ang": 1.168, "bond_order": 0.46}]}, {"point": "intermediate 1", "what": "an adduct", "molecules": "Si₃H₆ClF₂⁻ + H₃O⁺ + 2 H₂O", "free_energy_at_25_C_kJ_per_mol": {"ωB97M-V": 21.7, "PBE0-D3(BJ)": 28.1, "r²SCAN-D4": 27.1, "LC-ωPBE-D3(BJ)": 24.4, "CCSD(T)": 29.0, "ωB97M-V in C-PCM": 33.0}, "energy_without_thermal_terms_by_ωB97M-V_kJ_per_mol": -32.9, "centre": "Si2", "centre's_charge": 1.07, "centre's_neighbours": [{"atoms": "Si2–Si5", "group": "SiH₃, which leaves", "length_ang": 2.345, "bond_order": 0.94, "charge": 0.35}, {"atoms": "Si2–F1", "group": "F", "length_ang": 1.636, "bond_order": 0.61, "charge": -0.59, "hydrogen_bonds_accepted": 0, "angle_from_the_leaving_atom": 117}, {"atoms": "Si2–F3", "group": "F", "length_ang": 1.686, "bond_order": 0.52, "charge": -0.6, "hydrogen_bonds_accepted": 1, "angle_from_the_leaving_atom": 100}, {"atoms": "Si2–Si4", "group": "SiH₃", "length_ang": 2.342, "bond_order": 0.95, "charge": 0.37, "angle_from_the_leaving_atom": 122}, {"atoms": "Si2–Cl6", "group": "Cl", "length_ang": 2.751, "bond_order": 0.25, "charge": -0.68, "hydrogen_bonds_accepted": 1, "angle_from_the_leaving_atom": 79}]}, {"point": "saddle 2", "what": "Between the two ends of its descents, Si2–Si5 breaks, H19 moves from O8 to Si5 and H20 moves from O7 to O8.", "unstable_mode_per_cm": "352i", "that_mode_mostly_changes": ["O8–H20", "O7–H20"], "free_energy_at_25_C_kJ_per_mol": {"ωB97M-V": 112.8, "PBE0-D3(BJ)": 119.8, "r²SCAN-D4": 115.9, "LC-ωPBE-D3(BJ)": 125.2, "CCSD(T)": 124.8, "ωB97M-V in C-PCM": 123.6}, "energy_without_thermal_terms_by_ωB97M-V_kJ_per_mol": 75.0, "centre": "Si2", "centre's_charge": 1.4, "centre's_neighbours": [{"atoms": "Si2–Si5", "group": "SiH₃, which leaves", "length_ang": 3.661, "bond_order": 0.07, "charge": -0.25}, {"atoms": "Si2–F1", "group": "F", "length_ang": 1.62, "bond_order": 0.61, "charge": -0.58, "hydrogen_bonds_accepted": 0, "angle_from_the_leaving_atom": 175}, {"atoms": "Si2–F3", "group": "F", "length_ang": 1.608, "bond_order": 0.63, "charge": -0.57, "hydrogen_bonds_accepted": 0, "angle_from_the_leaving_atom": 79}, {"atoms": "Si2–Si4", "group": "SiH₃", "length_ang": 2.333, "bond_order": 0.93, "charge": 0.37, "angle_from_the_leaving_atom": 73}, {"atoms": "Si2–Cl6", "group": "Cl", "length_ang": 2.07, "bond_order": 0.88, "charge": -0.34, "hydrogen_bonds_accepted": 0, "angle_from_the_leaving_atom": 73}], "other_changing_bonds": [{"atoms": "Si5–H19", "length_ang": 2.221, "bond_order": 0.21}, {"atoms": "O7–H20", "length_ang": 1.166, "bond_order": 0.46}, {"atoms": "O8–H19", "length_ang": 1.032, "bond_order": 0.66}, {"atoms": "O8–H20", "length_ang": 1.253, "bond_order": 0.38}]}, {"point": "the products' complex", "molecules": "Si₂H₄OClF₂⁻ + SiH₄ + H₃O⁺ + H₂O", "free_energy_at_25_C_kJ_per_mol": {"ωB97M-V": -75.6, "PBE0-D3(BJ)": -50.1, "r²SCAN-D4": -62.8, "LC-ωPBE-D3(BJ)": -62.2, "CCSD(T)": -66.9, "ωB97M-V in C-PCM": -67.8}, "energy_without_thermal_terms_by_ωB97M-V_kJ_per_mol": -123.1, "centre": "Si2", "centre's_charge": 1.52, "centre's_neighbours": [{"atoms": "Si2–Si5", "group": "SiH₄, which leaves", "length_ang": 4.38, "bond_order": 0, "charge": 0.56}, {"atoms": "Si2–F1", "group": "F", "length_ang": 1.675, "bond_order": 0.52, "charge": -0.61, "hydrogen_bonds_accepted": 1}, {"atoms": "Si2–F3", "group": "F", "length_ang": 1.623, "bond_order": 0.61, "charge": -0.58, "hydrogen_bonds_accepted": 0}, {"atoms": "Si2–Si4", "group": "SiH₃", "length_ang": 2.329, "bond_order": 0.92, "charge": 0.33}, {"atoms": "Si2–Cl6", "group": "Cl", "length_ang": 2.583, "bond_order": 0.35, "charge": -0.69, "hydrogen_bonds_accepted": 0}, {"atoms": "Si2–O7", "group": "OH", "length_ang": 1.669, "bond_order": 0.69, "charge": -0.84, "hydrogen_bonds_accepted": 1}]}], "barrier": {"at_25_C_kJ_per_mol": {"ωB97M-V": 112.8, "PBE0-D3(BJ)": 119.8, "r²SCAN-D4": 115.9, "LC-ωPBE-D3(BJ)": 125.2, "CCSD(T)": 124.8, "ωB97M-V in C-PCM": 123.6}, "range_over_the_methods_kJ_per_mol": 12.4, "that_range_as_percent_of_ωB97M-V's_barrier": 11, "by_ωB97M-V_it_runs": "from the separate reactants to saddle 2", "its_parts_by_ωB97M-V_kJ_per_mol": {"energy_in_a_vacuum": 96.4, "the_continuum": -21.4, "zero_point_energy": -9.7, "thermal_enthalpy": 4.5, "minus_T_times_entropy": 42.9}, "the_same_rise_by_the_structures'_B3LYP-D4_kJ_per_mol": 135.2}, "rates": [{"celsius": 25, "barrier_by_ωB97M-V_kJ_per_mol": 112.8, "log10_of_the_rate_per_second_with_1_mol_per_L_of_etchant_with_its_parts_together": {"ωB97M-V": -7.0, "PBE0-D3(BJ)": -8.2, "r²SCAN-D4": -7.5, "LC-ωPBE-D3(BJ)": -9.1, "CCSD(T)": -9.1, "ωB97M-V in C-PCM": -8.9}}, {"celsius": 80, "barrier_by_ωB97M-V_kJ_per_mol": 121.4, "log10_of_the_rate_per_second_with_1_mol_per_L_of_etchant_with_its_parts_together": {"ωB97M-V": -5.1, "PBE0-D3(BJ)": -6.1, "r²SCAN-D4": -5.6, "LC-ωPBE-D3(BJ)": -6.9, "CCSD(T)": -6.9, "ωB97M-V in C-PCM": -6.7}}], "another_path": {"mechanism": "associative: the centre takes a new group, and the bond breaks afterwards", "points": ["the reactants' complex", "saddle 1", "intermediate 1", {"point": "held point 1", "what": "No lower saddle was found for this part, in which Si2–Si5 breaks. In its place this is the structure relaxed with Si2–Si5 held apart, from which DFT falls to the bonded side when it's let go.", "force_left_on_that_bond_eV_per_ang": 0.08, "free_energy_at_25_C_kJ_per_mol": {"ωB97M-V": 120.4, "PBE0-D3(BJ)": 124.8, "r²SCAN-D4": 123.4, "LC-ωPBE-D3(BJ)": 133.4, "CCSD(T)": 130.0, "ωB97M-V in C-PCM": 133.2}, "energy_without_thermal_terms_by_ωB97M-V_kJ_per_mol": 75.0, "centre": "Si2", "centre's_charge": 1.41, "centre's_neighbours": [{"atoms": "Si2–Si5", "group": "SiH₃, which leaves", "length_ang": 3.817, "bond_order": 0.05, "charge": -0.25}, {"atoms": "Si2–F1", "group": "F", "length_ang": 1.617, "bond_order": 0.62, "charge": -0.58, "hydrogen_bonds_accepted": 0, "angle_from_the_leaving_atom": 176}, {"atoms": "Si2–F3", "group": "F", "length_ang": 1.607, "bond_order": 0.63, "charge": -0.57, "hydrogen_bonds_accepted": 0, "angle_from_the_leaving_atom": 81}, {"atoms": "Si2–Si4", "group": "SiH₃", "length_ang": 2.342, "bond_order": 0.93, "charge": 0.36, "angle_from_the_leaving_atom": 71}, {"atoms": "Si2–Cl6", "group": "Cl", "length_ang": 2.059, "bond_order": 0.9, "charge": -0.34, "hydrogen_bonds_accepted": 0, "angle_from_the_leaving_atom": 72}]}, {"point": "intermediate 2", "what": "an intermediate with the bond broken and a new group on the centre", "molecules": "Si₂H₃ClF₂ + SiH₃⁻ + H₃O⁺ + 2 H₂O", "free_energy_at_25_C_kJ_per_mol": {"ωB97M-V": 119.0, "PBE0-D3(BJ)": 122.2, "r²SCAN-D4": 121.6, "LC-ωPBE-D3(BJ)": 131.8, "CCSD(T)": 129.1, "ωB97M-V in C-PCM": 132.5}, "energy_without_thermal_terms_by_ωB97M-V_kJ_per_mol": 74.8, "centre": "Si2", "centre's_charge": 1.41, "centre's_neighbours": [{"atoms": "Si2–Si5", "group": "SiH₃, which leaves", "length_ang": 3.722, "bond_order": 0.06, "charge": -0.24}, {"atoms": "Si2–F1", "group": "F", "length_ang": 1.606, "bond_order": 0.63, "charge": -0.57, "hydrogen_bonds_accepted": 0, "angle_from_the_leaving_atom": 72}, {"atoms": "Si2–F3", "group": "F", "length_ang": 1.611, "bond_order": 0.62, "charge": -0.57, "hydrogen_bonds_accepted": 0, "angle_from_the_leaving_atom": 84}, {"atoms": "Si2–Si4", "group": "SiH₃", "length_ang": 2.339, "bond_order": 0.93, "charge": 0.36, "angle_from_the_leaving_atom": 67}, {"atoms": "Si2–Cl6", "group": "Cl", "length_ang": 2.078, "bond_order": 0.87, "charge": -0.36, "hydrogen_bonds_accepted": 0, "angle_from_the_leaving_atom": 172}]}, {"point": "saddle 3", "what": "Between the two ends of its descents, H17 moves from O9 to O7 and H20 moves from O7 to Si5.", "unstable_mode_per_cm": "396i", "that_mode_mostly_changes": ["O7–H17", "O9–H17"], "free_energy_at_25_C_kJ_per_mol": {"ωB97M-V": 114.5, "PBE0-D3(BJ)": 117.1, "r²SCAN-D4": 115.4, "LC-ωPBE-D3(BJ)": 126.1, "CCSD(T)": 124.6, "ωB97M-V in C-PCM": 126.8}, "energy_without_thermal_terms_by_ωB97M-V_kJ_per_mol": 76.0, "note": "By ωB97M-V, with the thermal terms, it lies under a neighbouring minimum, and so is no barrier from that side.", "centre": "Si2", "centre's_charge": 1.42, "centre's_neighbours": [{"atoms": "Si2–Si5", "group": "SiH₃, which leaves", "length_ang": 3.85, "bond_order": 0.04, "charge": -0.23}, {"atoms": "Si2–F1", "group": "F", "length_ang": 1.606, "bond_order": 0.64, "charge": -0.57, "hydrogen_bonds_accepted": 0, "angle_from_the_leaving_atom": 71}, {"atoms": "Si2–F3", "group": "F", "length_ang": 1.611, "bond_order": 0.62, "charge": -0.57, "hydrogen_bonds_accepted": 0, "angle_from_the_leaving_atom": 82}, {"atoms": "Si2–Si4", "group": "SiH₃", "length_ang": 2.342, "bond_order": 0.93, "charge": 0.36, "angle_from_the_leaving_atom": 67}, {"atoms": "Si2–Cl6", "group": "Cl", "length_ang": 2.071, "bond_order": 0.88, "charge": -0.35, "hydrogen_bonds_accepted": 0, "angle_from_the_leaving_atom": 174}], "other_changing_bonds": [{"atoms": "Si5–H20", "length_ang": 2.218, "bond_order": 0.22}, {"atoms": "O7–H17", "length_ang": 1.262, "bond_order": 0.37}, {"atoms": "O7–H20", "length_ang": 1.034, "bond_order": 0.66}, {"atoms": "O9–H17", "length_ang": 1.161, "bond_order": 0.47}]}, "the products' complex"], "barrier_at_25_C_kJ_per_mol": {"ωB97M-V": 120.4, "PBE0-D3(BJ)": 124.8, "r²SCAN-D4": 123.4, "LC-ωPBE-D3(BJ)": 133.4, "CCSD(T)": 130.0, "ωB97M-V in C-PCM": 133.2}}, "net_reaction": {"about": "That bond's reaction with the neutral reagent, between separate molecules in the continuum with no explicit water, each at 1 mol/L but for water, which is pure. Against eight measured equilibria, ωB97M-V's net reactions are 28 kJ/mol (109%) too favourable for the four in which HF replaces a borate's OH, and 6 (47%) off on average for the rest.", "smiles": "Cl + F[Si](F)([SiH3])[SiH3] >> F[Si](F)([SiH3])Cl + [SiH4]", "free_energy_at_25_C_kJ_per_mol": {"ωB97M-V": -115.8, "PBE0-D3(BJ)": -100.0, "r²SCAN-D4": -110.3, "LC-ωPBE-D3(BJ)": -102.3, "CCSD(T)": -111.7, "ωB97M-V in C-PCM": -114.1}, "energy_without_thermal_terms_by_ωB97M-V_kJ_per_mol": -114.2}, "other_saddles_or_held_points": {"about": "These are the structures' own B3LYP-D4 energies, with no thermal terms, above the reactants' complex. None is on the paths above.", "list": [{"between": ["the reactants' complex", "intermediate 2"], "is_a_saddle": false, "energy_kJ_per_mol": 132.1, "changing_bonds_ang": ["Si–Si 3.82"]}]}, "starts_in_the_search": 8419, "series": ["Si–SiH₃, with F or SiH₃ on the centre, in which what changes is the number of SiH₃ groups on the centre", "Si(SiH₃)–SiH₃, with H or F on the centre, in which what changes is the number of F groups on the centre", "Si(SiH₃)–SiH₃, with OH or F on the centre, in which what changes is the number of F groups on the centre", "MF₂ with two M′H₃ groups, one of which leaves, in which what changes is the elements M and M′", "Si(SiH₃)F₂–SiH₃ with each etchant"], "structures_ang": {"the separate cluster": ["F 0.910 0.989 1.767", "Si 0.670 0.075 0.439", "F 2.112 -0.649 0.212", "Si 0.292 1.518 -1.384", "Si -0.909 -1.588 0.980", "H 1.452 2.432 -1.536", "H -0.944 2.298 -1.127", "H 0.124 0.700 -2.611", "H -2.196 -0.929 1.316", "H -0.420 -2.374 2.141", "H -1.090 -2.474 -0.197"], "the reactants' complex": ["F 1.369 0.323 -0.475", "Si 0.766 1.676 0.208", "F 2.031 2.704 -0.032", "Si -0.989 2.561 -1.086", "Si 0.623 1.437 2.545", "Cl -1.688 -0.214 0.708", "O 0.768 -2.867 -1.294", "O -1.117 -1.423 -2.094", "O 0.427 -2.451 1.158", "H -0.488 3.767 -1.804", "H -1.458 1.583 -2.098", "H -2.111 2.979 -0.212", "H 0.787 0.020 2.949", "H -0.668 1.971 3.040", "H 1.723 2.228 3.168", "H -1.375 -0.971 -1.250", "H 0.687 -2.743 -0.250", "H 0.594 -3.802 -1.506", "H -0.829 -0.710 -2.687", "H -0.007 -2.282 -1.706", "H 1.203 -2.061 1.591", "H -0.248 -1.725 1.128"], "saddle 1": ["F 0.168 1.374 0.356", "Si -0.444 0.117 1.199", "F 0.868 -0.090 2.209", "Si -2.193 0.799 2.607", "Si -0.525 -1.931 0.052", "Cl -2.581 0.503 -0.737", "O 1.817 0.110 -2.197", "O 2.996 0.014 0.191", "O -0.306 1.198 -2.595", "H -3.322 -0.157 2.505", "H -2.650 2.165 2.251", "H -1.725 0.816 4.022", "H 0.559 -2.818 0.563", "H -1.823 -2.590 0.338", "H -0.341 -1.782 -1.410", "H 3.614 -0.734 0.211", "H 1.742 -0.815 -2.485", "H 0.704 0.671 -2.338", "H 2.482 -0.063 1.014", "H 2.188 0.086 -1.265", "H -1.046 0.964 -1.950", "H -0.183 2.162 -2.541"], "intermediate 1": ["F 0.109 1.423 0.344", "Si -0.528 0.147 1.145", "F 0.831 -0.092 2.113", "Si -2.179 0.769 2.685", "Si -0.600 -1.898 0.000", "Cl -2.608 0.575 -0.604", "O 1.922 0.060 -2.173", "O 2.939 0.112 0.168", "O -0.288 1.120 -2.643", "H -3.312 -0.186 2.616", "H -2.665 2.144 2.406", "H -1.637 0.741 4.074", "H 0.499 -2.788 0.474", "H -1.887 -2.572 0.301", "H -0.450 -1.737 -1.466", "H 3.610 -0.586 0.241", "H 1.848 -0.872 -2.447", "H 0.971 0.515 -2.298", "H 2.360 -0.004 0.945", "H 2.268 0.078 -1.198", "H -1.012 0.968 -1.984", "H -0.191 2.084 -2.699"], "saddle 2": ["F 2.133 -1.901 1.487", "Si 1.079 -0.672 1.425", "F -0.319 -1.432 1.192", "Si 1.785 0.895 -0.153", "Si -1.269 2.132 1.597", "Cl 1.063 -0.001 3.383", "O -1.328 -1.679 -1.766", "O -2.036 0.530 -1.090", "O 1.234 -1.981 -1.405", "H 0.848 0.973 -1.290", "H 1.952 2.205 0.513", "H 3.115 0.430 -0.630", "H -1.942 1.654 2.875", "H -2.217 3.285 1.277", "H -0.151 2.948 2.216", "H 1.488 -2.877 -1.130", "H -1.787 -2.342 -1.222", "H -0.334 -1.822 -1.631", "H -1.618 0.921 -0.232", "H -1.638 -0.614 -1.408", "H 1.752 -1.807 -2.208", "H -1.808 1.155 -1.800"], "the products' complex": ["F 0.689 0.213 -1.914", "Si -0.936 -0.133 -1.705", "F -1.355 0.253 -3.225", "Si -0.797 -2.383 -1.124", "Si 0.266 -0.770 2.458", "Cl -3.453 -0.573 -1.322", "O -1.185 1.118 -0.629", "O 2.584 1.372 -0.243", "O 0.550 2.462 0.689", "H 0.616 -2.852 -1.141", "H -1.571 -3.199 -2.092", "H -1.334 -2.583 0.243", "H 1.028 0.166 3.320", "H 0.922 -0.859 1.132", "H 0.244 -2.114 3.086", "H -0.185 1.978 0.162", "H -2.096 1.159 -0.288", "H 0.524 3.407 0.449", "H -1.122 -0.277 2.293", "H 3.009 0.775 0.395", "H 1.467 2.048 0.346", "H 2.137 0.791 -0.890"], "held point 1": ["F 3.687 0.547 1.040", "Si 2.076 0.602 0.914", "F 1.776 -0.561 -0.153", "Si 1.429 2.760 0.275", "Si -1.737 0.776 0.881", "Cl 1.398 -0.063 2.740", "O -0.689 -2.736 0.597", "O -0.500 0.132 -2.098", "O -0.204 -2.310 -1.866", "H 0.871 2.729 -1.092", "H 0.482 3.307 1.268", "H 2.678 3.570 0.283", "H -1.624 1.619 2.137", "H -1.974 -0.567 1.584", "H -3.200 1.066 0.562", "H 0.727 -2.534 -2.044", "H -1.117 -1.926 0.948", "H -1.335 -3.446 0.739", "H -0.768 0.451 -1.171", "H -1.253 0.348 -2.673", "H -0.392 -2.519 -0.868", "H -0.330 -1.244 -2.002"], "intermediate 2": ["F 2.825 2.191 -1.073", "Si 2.688 1.206 0.188", "F 2.993 -0.269 -0.385", "Si 0.743 1.396 1.473", "Si -0.412 0.925 -1.853", "Cl 4.367 1.636 1.334", "O 0.568 -2.004 -0.721", "O -2.749 -0.408 0.707", "O -1.227 -2.442 0.916", "H 1.169 1.944 2.789", "H -0.207 2.332 0.838", "H 0.178 0.044 1.663", "H -0.079 2.396 -2.016", "H -1.844 1.116 -1.342", "H -0.776 0.621 -3.301", "H -2.413 0.140 -0.035", "H -0.419 -2.277 0.211", "H 1.447 -1.978 -0.308", "H -3.664 -0.626 0.466", "H 0.400 -1.054 -1.034", "H -1.881 -1.643 0.830", "H -1.705 -3.248 0.653"], "saddle 3": ["F 2.820 2.215 -1.016", "Si 2.707 1.213 0.234", "F 3.009 -0.250 -0.370", "Si 0.737 1.360 1.492", "Si -0.463 0.848 -1.920", "Cl 4.374 1.632 1.390", "O 0.548 -1.987 -0.720", "O -2.736 -0.353 0.740", "O -1.195 -2.436 0.902", "H 1.128 1.958 2.795", "H -0.239 2.236 0.811", "H 0.228 -0.010 1.701", "H -0.006 2.287 -2.060", "H -1.862 1.144 -1.374", "H -0.872 0.602 -3.365", "H -2.417 0.184 -0.014", "H -0.341 -2.243 0.138", "H 1.422 -1.925 -0.297", "H -3.662 -0.554 0.532", "H 0.345 -1.037 -1.074", "H -1.841 -1.649 0.843", "H -1.685 -3.231 0.634"]}, "run_times": ["search by a learned potential (OrbMol-v2) plus a model of solvation, 5 runs (11 to 22 atoms): 17 to 971 s each on 16 vCPUs (AMD EPYC, Intel Xeon).", "convergence of saddles, with the descents to their ends, by B3LYP-D4 in C-PCM water, in PySCF, 5 runs (22 atoms): 417 to 1,246 s each on 8 vCPUs (AMD EPYC, Intel Xeon).", "relaxation of the lowest candidates by B3LYP-D4 in C-PCM water, in PySCF, 7 runs (22 atoms): 30 to 968 s each on 8 vCPUs (AMD EPYC, Intel Xeon).", "vibrations by B3LYP-D4 in C-PCM water, in PySCF, 8 runs (22 atoms): 395 to 580 s each on 16 vCPUs (AMD EPYC, Intel Xeon).", "def2-TZVPD single points in PySCF, in four functionals in SMD water, and in ωB97M-V also in C-PCM and a vacuum, 15 runs (2 to 22 atoms): 9 to 716 s each on 4 vCPUs (AMD EPYC, Intel Xeon).", "relaxation of the lowest candidates by B3LYP-D4 in C-PCM water, in PySCF, 5 runs (2 to 11 atoms): 15 to 324 s each on 4 vCPUs (AMD EPYC).", "vibrations by B3LYP-D4 in C-PCM water, in PySCF, 5 runs (2 to 11 atoms): 7 to 170 s each on 4 vCPUs (AMD EPYC).", "search by a learned potential (OrbMol-v2) plus a model of solvation, 3 runs (2 to 8 atoms): 9 to 25 s each on 4 vCPUs (AMD EPYC)."]}